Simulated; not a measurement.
{"formula": "Pb6LaO7Cl", "space_group": "C2/m", "property": "Bader charges", "method": {"name": "r²SCAN+rVV10, with Bader's analysis of the density", "program": "our DFT code", "known_error": "In our tests on over 100 crystals, our DFT code's and VASP's mean charges of an element differed by 0.01 e in the median, and by about 0.3 e at most, in perchlorates, where our DFT code's match a calculation with all the electrons."}, "notes": ["Sites are numbered by element in the order of the structure's list, and are given only where an element's atoms differ by 0.05 e or more.", "A Bader charge is not an oxidation state: in a salt it's usually smaller, and in an alloy it also counts how the atoms share the space.", "Our own script averages the atoms' charges, and gives any maximum of the density on a bond between two like atoms of a non-metal or metalloid to those atoms.", "The values leave out spin–orbit coupling.", "The remaining notes are on the crystal's structure and ground state.", "The gap in r²SCAN+rVV10 is typically 20 to 30% too narrow, by our tests."], "values": {"mean_charges_e": {"Pb": 1.24, "La": 2.21, "O": -1.27, "Cl": -0.76}, "charges_of_unlike_sites_e": {"Pb1": 1.28, "Pb2": 1.25, "Pb3": 1.27, "Pb4": 1.27, "Pb5": 1.17}, "mean_basin_volumes_Å3": {"Pb": 26.2, "La": 18.2, "O": 14.5, "Cl": 30.2}}, "structure": {"cell": {"a": 18.389, "b": 8.098, "c": 9.378, "beta": 118.43}, "sites": [["Pb", "4i", 0.0487, 0, 0.8219], ["Pb", "4i", 0.2013, 0, 0.2811], ["Pb", "4i", 0.3443, 0, 0.78], ["Pb", "4i", 0.4426, 0, 0.2402], ["Pb", "8j", 0.1275, 0.236, 0.5466], ["La", "4e", 0.25, 0.25, 0], ["O", "4i", 0.1774, 0, 0.0314], ["O", "4i", 0.3326, 0, 0.0062], ["O", "4i", 0.3479, 0, 0.3746], ["O", "8j", 0.1048, 0.2206, 0.7538], ["O", "8j", 0.2427, 0.2821, 0.27], ["Cl", "4g", 0, 0.274, 0]], "relaxed_in": "r²SCAN+rVV10", "starting_structure": "a measured one from the Crystallography Open Database"}, "ground_state": {"method": "r²SCAN+rVV10", "program": "our DFT code", "energy_above_hull_meV_per_atom": 3, "magnetic_order": "none"}, "run_times": {"this_property": ["Our DFT code, r²SCAN+rVV10 single point with Bader charges (30 atoms, 72 k-points): 38 s on 16 vCPUs (AMD EPYC)."]}}